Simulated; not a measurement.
{"material": "amorphous SiZrO₄ on 4H-SiC", "family": "amorphous insulators on GaN and silicon carbide", "design": {"channel": "4H-SiC", "host": "Zr", "guest": "Si", "share": 0.5, "nitrogen": 0}, "what": "one cell of amorphous SiZrO₄", "formula": "Zr18O72Si18", "method": "Quenched from the melt with the learned potential PET-MAD, which also gave the vibrations, and relaxed with its cell in r²SCAN (our DFT code). The gap with vibrations is from one snapshot, so its difference from the gap at rest is noisy. A gap is at Γ. It passes over one filled level for every 20 anions, and up to as many empty ones that are spread over fewer than ten atoms. The optical permittivity is from r²SCAN in VASP.", "check_against_measurements": {"summary": "Barriers for holes were compared with 18 photoemission values from three groups, mostly of simple oxides on GaN. A change of insulator within one group's values was 0.63 eV off, against 1.03 eV for predicting no change, but among the metal oxides alone it was hardly better than predicting no change. Barriers for electrons failed the same check (1.6 eV off, no better than no change), and oxynitrides, the interface's own dipole and the other properties are unchecked.", "properties": {"barrier for holes": {"bar": "missed, with an error in a change of 0.63 eV, where 0.5 was allowed and predicting no change gives 1.03", "least_change_taken_as_resolved": "0.65 eV"}}, "failed": {"barrier for electrons": "an error in a change of 1.63 eV, against a bar of 0.50 and 1.60 for predicting no change"}}, "known_limit": "Against 12 measured cases on GaN and SiC, ten of this method's conduction edges were within about 0.8 eV, as often high as low. MgO's was about 3 eV too low, and that of an oxide of Al and Ti 1.5 eV too high. So a change in the barrier for electrons between insulators was no better than predicting none.", "caveats": ["By our own rule, a cell is partly crystallised if its cations' strongest Bragg peak is over half a perfect crystal's. Glassy ones have 0.15 to 0.4 of it, and some lie between.", "The hybrid's gaps of these glasses can miss those of real films by about 2 eV either way. Silica's is 9.9 eV against a measured 8.9 (Afanas'ev and Stesmans, 2000), and MgO's barriers on GaN are 2.3 eV for holes and 0.1 for electrons, against a measured 1.2 and 2.8 (Supardan and colleagues, 2019)."], "quench_ps": 13.8, "partly_crystallised": false, "density_g_cm3": 3.313, "optical_permittivity_zz": 2.916, "gap_ev": {"r2scan": 4.666, "hse06": 5.785, "dielectric_dependent_pbe0": 7.476, "dielectric_dependent_pbe0_with_vibrations": 7.148}, "cations": {"Si": {"anions_around": 4.0, "median_bond_angstrom": 1.624}, "Zr": {"anions_around": 5.833, "median_bond_angstrom": 2.101}}, "largest_force_left_ev_angstrom": 0.033, "structure_from_learned_potential": {"lattice_angstrom": [[11.882, 0.0, 0.0], [0.0, 11.882, 0.0], [0.0, 0.0, 11.882]], "sites_fractional": [["O", 0.0223, 0.146, 0.8295], ["Si", 0.86, 0.1458, 0.5377], ["O", 0.0118, 0.4676, 0.8748], ["O", 0.2195, 0.9614, 0.813], ["Zr", 0.2977, 0.1696, 0.1432], ["Si", 0.8171, 0.5429, 0.3618], ["O", 0.638, 0.0878, 0.0781], ["O", 0.3209, 0.053, 0.2546], ["Si", 0.5485, 0.037, 0.7635], ["O", 0.5194, 0.8661, 0.3688], ["O", 0.8262, 0.0176, 0.2964], ["O", 0.2861, 0.7336, 0.9953], ["Zr", 0.1452, 0.0717, 0.9092], ["O", 0.0114, 0.3358, 0.0642], ["O", 0.7392, 0.1073, 0.4903], ["O", 0.9969, 0.7841, 0.1811], ["Si", 0.005, 0.7841, 0.5734], ["Si", 0.6692, 0.3904, 0.2304], ["O", 0.0508, 0.9263, 0.9654], ["O", 0.5865, 0.4021, 0.8051], ["O", 0.044, 0.4384, 0.254], ["O", 0.2432, 0.9237, 0.5581], ["O", 0.0234, 0.9902, 0.2712], ["O", 0.4257, 0.5102, 0.6833], ["O", 0.5162, 0.0452, 0.898], ["Si", 0.8923, 0.1202, 0.7881], ["Zr", 0.8833, 0.6218, 0.7624], ["O", 0.566, 0.0668, 0.2858], ["O", 0.1572, 0.5087, 0.7086], ["O", 0.5918, 0.4106, 0.3393], ["O", 0.4855, 0.6224, 0.4065], ["O", 0.4447, 0.9712, 0.7032], ["O", 0.6595, 0.8892, 0.965], ["Zr", 0.287, 0.5799, 0.624], ["Zr", 0.501, 0.3092, 0.6865], ["Zr", 0.4147, 0.9139, 0.2477], ["O", 0.8726, 0.4763, 0.4669], ["O", 0.3775, 0.5014, 0.1998], ["O", 0.7272, 0.5663, 0.81], ["O", 0.9528, 0.8444, 0.4633], ["Zr", 0.5647, 0.4827, 0.4842], ["O", 0.0198, 0.8689, 0.6788], ["Si", 0.6741, 0.8456, 0.8341], ["O", 0.6889, 0.4067, 0.5895], ["O", 0.2227, 0.5459, 0.9147], ["O", 0.6569, 0.9553, 0.7553], ["O", 0.7339, 0.8221, 0.332], ["O", 0.9615, 0.5548, 0.0661], ["Zr", 0.5652, 0.5946, 0.7609], ["Si", 0.9426, 0.0955, 0.3117], ["O", 0.4799, 0.9387, 0.0953], ["Zr", 0.615, 0.7456, 0.4552], ["Zr", 0.314, 0.8781, 0.7064], ["Si", 0.309, 0.2864, 0.8879], ["O", 0.7974, 0.7873, 0.8089], ["O", 0.8716, 0.4502, 0.6944], ["Zr", 0.8963, 0.8432, 0.3117], ["Zr", 0.3425, 0.6119, 0.3261], ["O", 0.1836, 0.2769, 0.1979], ["Si", 0.2818, 0.7385, 0.1289], ["O", 0.9234, 0.6819, 0.6132], ["O", 0.2861, 0.1678, 0.953], ["Zr", 0.6732, 0.985, 0.3955], ["Zr", 0.4592, 0.4716, 0.0644], ["O", 0.8609, 0.0064, 0.8544], ["O", 0.7887, 0.4552, 0.2586], ["O", 0.8688, 0.2796, 0.5556], ["Zr", 0.0297, 0.5997, 0.2047], ["Si", 0.5847, 0.1587, 0.1838], ["O", 0.5763, 0.7535, 0.8094], ["O", 0.1853, 0.3395, 0.8637], ["Si", 0.8256, 0.4047, 0.5717], ["O", 0.8101, 0.2274, 0.8061], ["O", 0.2436, 0.8666, 0.1553], ["O", 0.4419, 0.5871, 0.9289], ["Zr", 0.7546, 0.3842, 0.816], ["Si", 0.3179, 0.6426, 0.9003], ["O", 0.1973, 0.6479, 0.19], ["Si", 0.245, 0.8034, 0.4957], ["Si", 0.5742, 0.9881, 0.0092], ["Si", 0.0525, 0.3141, 0.1953], ["O", 0.3632, 0.2692, 0.7667], ["O", 0.3387, 0.741, 0.5782], ["O", 0.1284, 0.7343, 0.5322], ["O", 0.9564, 0.1179, 0.4439], ["Si", 0.9509, 0.4377, 0.9969], ["O", 0.2715, 0.5439, 0.4623], ["O", 0.9046, 0.6406, 0.318], ["Zr", 0.9546, 0.8667, 0.8318], ["O", 0.7051, 0.6006, 0.4098], ["O", 0.4012, 0.7319, 0.1931], ["O", 0.3794, 0.3562, 0.9793], ["O", 0.8951, 0.0886, 0.6549], ["Si", 0.1439, 0.466, 0.836], ["O", 0.9897, 0.7016, 0.8547], ["O", 0.5973, 0.633, 0.5997], ["O", 0.3126, 0.7048, 0.7797], ["O", 0.9721, 0.2105, 0.2434], ["O", 0.2819, 0.7858, 0.3679], ["O", 0.6124, 0.4431, 0.1173], ["O", 0.4636, 0.2153, 0.1525], ["Zr", 0.091, 0.9256, 0.1301], ["O", 0.6634, 0.8814, 0.5296], ["O", 0.4724, 0.3525, 0.5316], ["O", 0.1533, 0.0758, 0.0833], ["O", 0.8228, 0.4119, 0.964], ["O", 0.6793, 0.2548, 0.2134], ["O", 0.5686, 0.1577, 0.706]]}, "structure_after_r2scan": {"lattice_angstrom": [[12.154, -0.052, 0.193], [-0.052, 11.581, 0.171], [0.193, 0.171, 11.754]], "sites_fractional": [["O", 0.0135, 0.1313, 0.813], ["Si", 0.8473, 0.1451, 0.541], ["O", 0.0229, 0.4568, 0.8719], ["O", 0.2038, 0.9505, 0.8084], ["Zr", 0.294, 0.1824, 0.1277], ["Si", 0.8139, 0.5497, 0.3637], ["O", 0.6323, 0.1045, 0.0664], ["O", 0.3237, 0.0618, 0.2379], ["Si", 0.5447, 0.0174, 0.7585], ["O", 0.5176, 0.8742, 0.3661], ["O", 0.828, 0.028, 0.2919], ["O", 0.2936, 0.7107, 0.9914], ["Zr", 0.1415, 0.0786, 0.8985], ["O", 0.0238, 0.3398, 0.0693], ["O", 0.7327, 0.1226, 0.4811], ["O", 0.0014, 0.7927, 0.1817], ["Si", 0.9853, 0.8054, 0.5618], ["Si", 0.6746, 0.4025, 0.2278], ["O", 0.0501, 0.9353, 0.9709], ["O", 0.5937, 0.3912, 0.8199], ["O", 0.0461, 0.445, 0.2617], ["O", 0.2545, 0.9294, 0.5571], ["O", 0.0239, 0.9922, 0.2808], ["O", 0.4534, 0.5022, 0.6631], ["O", 0.519, 0.0382, 0.8938], ["Si", 0.8808, 0.113, 0.7916], ["Zr", 0.8815, 0.6279, 0.7616], ["O", 0.5603, 0.0827, 0.2793], ["O", 0.1744, 0.4766, 0.6996], ["O", 0.5937, 0.4213, 0.3363], ["O", 0.4795, 0.6293, 0.4222], ["O", 0.4428, 0.9415, 0.7123], ["O", 0.6681, 0.8939, 0.972], ["Zr", 0.3021, 0.5541, 0.6187], ["Zr", 0.5212, 0.3042, 0.6833], ["Zr", 0.4132, 0.916, 0.2484], ["O", 0.863, 0.4805, 0.4715], ["O", 0.3871, 0.4981, 0.2052], ["O", 0.7285, 0.5653, 0.8157], ["O", 0.9017, 0.8618, 0.472], ["Zr", 0.566, 0.4865, 0.4882], ["O", 0.0117, 0.8805, 0.6714], ["Si", 0.6818, 0.8413, 0.844], ["O", 0.6837, 0.4062, 0.5984], ["O", 0.2296, 0.5205, 0.9047], ["O", 0.6567, 0.9438, 0.7523], ["O", 0.7262, 0.833, 0.324], ["O", 0.984, 0.5643, 0.0635], ["Zr", 0.571, 0.5906, 0.7679], ["Si", 0.9431, 0.0986, 0.3189], ["O", 0.4877, 0.9388, 0.0983], ["Zr", 0.6134, 0.7549, 0.4561], ["Zr", 0.3032, 0.8634, 0.7086], ["Si", 0.3116, 0.2735, 0.8882], ["O", 0.8039, 0.7863, 0.8134], ["O", 0.8654, 0.4509, 0.7019], ["Zr", 0.8873, 0.8475, 0.3096], ["Zr", 0.3483, 0.6125, 0.3265], ["O", 0.1868, 0.281, 0.2055], ["Si", 0.2854, 0.7374, 0.1234], ["O", 0.9292, 0.6841, 0.6089], ["O", 0.3007, 0.1412, 0.9372], ["Zr", 0.669, 0.9998, 0.3862], ["Zr", 0.4634, 0.4345, 0.0778], ["O", 0.8527, 0.9979, 0.8674], ["O", 0.7919, 0.4653, 0.2571], ["O", 0.8637, 0.2796, 0.5664], ["Zr", 0.0349, 0.6096, 0.2084], ["Si", 0.5863, 0.176, 0.1759], ["O", 0.5868, 0.7431, 0.8344], ["O", 0.1823, 0.3048, 0.8598], ["Si", 0.8188, 0.4059, 0.5814], ["O", 0.8075, 0.2252, 0.8199], ["O", 0.2455, 0.8694, 0.1367], ["O", 0.4443, 0.5516, 0.932], ["Zr", 0.7563, 0.385, 0.8402], ["Si", 0.3293, 0.6152, 0.9004], ["O", 0.2021, 0.649, 0.1977], ["Si", 0.2265, 0.8147, 0.4885], ["Si", 0.5785, 0.9918, 0.0081], ["Si", 0.0592, 0.3204, 0.2023], ["O", 0.381, 0.2929, 0.7742], ["O", 0.271, 0.7242, 0.5882], ["O", 0.0957, 0.7857, 0.4798], ["O", 0.9488, 0.1148, 0.4533], ["Si", 0.9647, 0.4434, 0.0005], ["O", 0.2733, 0.5311, 0.4582], ["O", 0.9024, 0.6502, 0.32], ["Zr", 0.9621, 0.8716, 0.8347], ["O", 0.7015, 0.6062, 0.4093], ["O", 0.3996, 0.736, 0.1898], ["O", 0.3423, 0.3369, 0.0035], ["O", 0.8638, 0.0784, 0.6604], ["Si", 0.1501, 0.4403, 0.8306], ["O", 0.9924, 0.7025, 0.8498], ["O", 0.6065, 0.6472, 0.6064], ["O", 0.3415, 0.6806, 0.7767], ["O", 0.976, 0.2181, 0.2527], ["O", 0.2915, 0.7935, 0.3697], ["O", 0.6205, 0.454, 0.1119], ["O", 0.4749, 0.2497, 0.1424], ["Zr", 0.0967, 0.9366, 0.1339], ["O", 0.6522, 0.898, 0.5244], ["O", 0.485, 0.3403, 0.5272], ["O", 0.147, 0.0957, 0.0757], ["O", 0.8369, 0.4218, 0.9785], ["O", 0.6856, 0.2641, 0.2084], ["O", 0.5585, 0.1396, 0.6916]]}, "run_times": ["r²SCAN and HSE06 on the channel's crystal in our DFT code (8 atoms): 8 s on 16 vCPUs (Intel Xeon).", "melt, quench and vibrations of the glass with PET-MAD, 6 runs (108 atoms): 3,154 to 3,234 s each on 4 vCPUs (AMD EPYC).", "r²SCAN relaxation of the glass in our DFT code, 6 runs (108 atoms): 109 to 678 s each on 16 vCPUs (AMD EPYC, Intel Xeon).", "levels of the glass in our DFT code, once with HSE06 and twice with dielectric-dependent PBE0, 6 runs (108 atoms): 219 to 726 s each on 16 vCPUs (AMD EPYC, Intel Xeon).", "melt and quench of the insulator on the channel with PET-MAD, 10 runs (282 atoms): 818 to 1,541 s each on 16 vCPUs (AMD EPYC, Intel Xeon).", "r²SCAN relaxation of the stack in our DFT code, 10 runs (378 atoms): 175 to 393 s each on 16 vCPUs (AMD EPYC, Intel Xeon)."]}